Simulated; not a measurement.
{"formula": "Er2CdS4", "space_group": "Fd-3m", "property": "relaxed structure and ground state", "method": {"name": "OFR2", "program": "VASP 6.6.1", "in_general": "The crystal is relaxed with density functional theory in VASP, a plane-wave PAW code, using OFR2, a meta-GGA functional that takes the density's Laplacian in place of the orbitals' kinetic energy, with spin. DFT starts from a learned potential's guess (PET-MAD or PET-OMat) where that lies near the starting structure, and from the starting structure too where the guess goes far. A few collinear magnetic orders are tried wherever a moment survives, and the relaxation keeps the starting symmetry unless such an order lowers it. All this is at 0 K, for perfectly ordered crystals, without zero-point energy, spin–orbit coupling, a Hubbard U or long-range dispersion forces. VASP gives the energies, forces and stresses, and our own optimiser moves the atoms and the cell, with the stress corrected for the finite cutoff. In our tests 14 of 17 magnets with up to four atoms gave a result, for 4 to 38 core-hours each, and most larger ones hadn't after three hours on 16 CPUs. Its stress missed its energy's slope by enough to move the volumes of elemental H, Mn and Fe by 4 to 5%, and its forces on Zr were noisy by up to 0.08 eV/Å. Two elements that it doesn't take here converged in it to energies that seem too low by over 0.1 eV per atom, and a compound could do the same.", "caveats": ["Holding 4f in the core can leave false steps in formation energy against La and Lu, which keep it in the valence. We haven't measured them in OFR2. A frozen 4f shell overstates the lanthanides' contraction. In our r²SCAN tests against measured cells, insulators' volumes were typically 2% too large with Pr or Nd and 1 to 2% too small with Dy to Tm, against 0.5% too large with Y, La or Lu.", "In our tests this functional took one or more elements, which it isn't run on, to energies that seem too low by over 0.1 eV per atom. A compound could do the same.", "Our PAW files hold the 4f electrons of Er in the core, as those of a trivalent ion, so its 4f moments and levels are left out unless a method treats that shell by name."]}, "notes": ["Er is calculated as trivalent, with its 4f electrons held in the core, so their moment and levels are left out.", "Holding 4f in the core can leave false steps in formation energy against La and Lu, which keep it in the valence. We haven't measured them in OFR2. A frozen 4f shell overstates the lanthanides' contraction. In our r²SCAN tests against measured cells, insulators' volumes were typically 2% too large with Pr or Nd and 1 to 2% too small with Dy to Tm, against 0.5% too large with Y, La or Lu."], "structure": {"origin_choice": 2, "cell": {"a": 11.071}, "sites": [["Er", "16c", 0, 0, 0], ["Cd", "8b", 0.375, 0.375, 0.375], ["S", "32e", 0.2426, 0.2426, 0.2426]], "relaxed_in": "OFR2", "starting_structure": "a measured one from the Crystallography Open Database", "before_relaxation": {"space_group": "Fd-3m", "origin_choice": 2, "cell": {"a": 11.1}, "sites": [["Er", "16c", 0, 0, 0], ["Cd", "8b", 0.375, 0.375, 0.375], ["S", "32e", 0.2409, 0.2409, 0.2409]]}}, "values": {"volume_Å3_per_atom": 24.23, "density_g_per_cm3": 5.63, "formation_energy_eV_per_atom": -1.808, "band_gap_eV": 1.25, "least_direct_gap_eV": 1.25, "magnetic_order_without_4f_moments": "none"}, "measured": ["Measured at an unlisted temperature: a = 11.100 Å (Tomas et al., Materials Research Bulletin 13, 857, 1978; COD 1525393). The relaxed volume is 0.8% smaller. In the measured cell, the relaxed fractional coordinates put every atom within 0.04 Å of its measured place."], "notes_on_the_results": {"notes": ["Relaxed Er₂CdS₄: space group Fd-3m, 14 atoms in the primitive cell, 24.23 Å³ per atom, 5.63 g/cm³", "Neighbours: Er has 6 S at 2.69 Å [ErS₆ octahedron, angles 86 to 94°]. Cd has 4 S at 2.54 Å [CdS₄ tetrahedron]. S has 1 Cd at 2.54 Å and 3 Er at 2.69 Å. The shortest Er–Er distance is 3.91 Å.", "Formation energy: −1.808 eV per atom, from hcp Er (space group P6_3/mmc), hcp Cd (space group P6_3/mmc) and orthorhombic S₈ (space group Fddd).", "Magnetism: no moments survive from a start with parallel spins. Er's 4f moment is left out, since its 4f electrons are held in the core.", "Band gap (OFR2): 1.25 eV, direct, at Γ."]}, "run_times": {"this_calculation": ["VASP, OFR2 single point, 2 runs (14 atoms): 2.1 min (16 k-points, spin-polarised, light settings) and 2.1 min (4×4×4 k-mesh) on 4 vCPUs (AMD EPYC).", "The learned potential PET-OMat, finite-difference Hessian to precondition DFT's relaxation (14 atoms): 22 s on 4 vCPUs (AMD EPYC).", "VASP, OFR2 relaxation (14 atoms, 16 k-points, 3 steps): 2.7 min on 16 vCPUs (AMD EPYC).", "VASP, OFR2 single point with band energies (14 atoms, 3×3×3 k-mesh, bands at 22 k-points): 3.3 min on 4 vCPUs (AMD EPYC).", "Together these used 74 vCPU-minutes."]}}